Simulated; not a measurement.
{"formula": "TaPd3", "space_group": "I4/mmm", "property": "relaxed structure and ground state", "method": {"name": "vdW-DF2", "program": "VASP 6.6.1", "in_general": "The crystal is relaxed with density functional theory in VASP, a plane-wave PAW code, using vdW-DF2, a nonlocal van der Waals functional, with spin. DFT starts from a learned potential's guess (PET-MAD or PET-OMat) where that lies near the starting structure, and from the starting structure too where the guess goes far. A few collinear magnetic orders are tried wherever a moment survives, and the relaxation keeps the starting symmetry unless such an order lowers it. All this is at 0 K, for perfectly ordered crystals, without zero-point energy, spin–orbit coupling or a Hubbard U. VASP gives the energies, forces and stresses, and our own optimiser moves the atoms and the cell, with the stress corrected for the finite cutoff."}, "structure": {"cell": {"a": 4.032, "c": 8.297}, "sites": [["Ta", "2a", 0, 0, 0], ["Pd", "2b", 0, 0, 0.5], ["Pd", "4d", 0, 0.5, 0.25]], "relaxed_in": "vdW-DF2", "starting_structure": "a measured one from the Crystallography Open Database", "before_relaxation": {"space_group": "I4/mmm", "cell": {"a": 3.88, "c": 7.978}, "sites": [["Ta", "2a", 0, 0, 0], ["Pd", "2b", 0, 0, 0.5], ["Pd", "4d", 0, 0.5, 0.25]]}}, "values": {"volume_Å3_per_atom": 16.86, "density_g_per_cm3": 12.31, "formation_energy_eV_per_atom": -0.386, "band_gap_eV": 0.0, "magnetic_order": "none"}, "measured": ["Measured at an unlisted temperature: a = 3.880 Å and c = 7.978 Å (Transactions of the Metallurgical Society of AIME 227, 1028, 1963; COD 1523443). The relaxed volume is 12.3% larger."], "notes_on_the_results": {"notes": ["Relaxed TaPd₃: space group I4/mmm, 4 atoms in the primitive cell, 16.86 Å³ per atom, 12.31 g/cm³", "Neighbours: Ta has 12 Pd (4 at 2.85 and 8 at 2.89 Å) [cuboctahedron]. Pd1 has 4 Ta at 2.85 Å and 8 Pd at 2.89 Å [cuboctahedron]. Pd2 has 8 Pd (4 at 2.85 and 4 at 2.89 Å) and 4 Ta at 2.89 Å [cuboctahedron].", "Formation energy: −0.386 eV per atom, from bcc Ta (space group Im-3m) and fcc Pd (space group Fm-3m, ferromagnetic in vdW-DF2, unlike the real metal).", "Magnetism: no moments. No lower state came from starting with parallel spins.", "Band gap (vdW-DF2): none, so it is a metal. The density of states at the Fermi level, averaged over about 0.1 eV, is 0.42 per eV per atom."]}, "run_times": {"this_calculation": ["VASP, vdW-DF2 single point, 3 runs (4 atoms, light settings): from 23 s (75 k-points, spin-polarised) to 39 s (400 k-points, spin-polarised) on 16 vCPUs (Intel Xeon), summing to 85 s.", "The learned potential PET-OMat, finite-difference Hessian to precondition DFT's relaxation, 2 runs (4 atoms): 10 to 11 s each on 4 vCPUs (AMD EPYC).", "VASP, vdW-DF2 relaxation, 2 runs (4 atoms, 3 steps): 63 s (288 k-points) and 2.0 min (1,600 k-points) on 16 vCPUs.", "VASP, vdW-DF2 single point with band energies (4 atoms, 800 k-points, bands at 153 k-points): 47 s on 16 vCPUs (AMD EPYC).", "Together these used 86 vCPU-minutes."]}}